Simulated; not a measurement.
{"formula": "KMnH2BP2O9", "space_group": "P2_1/c", "property": "band gap", "method": {"name": "HSE06, without phonons or spin–orbit coupling", "program": "dft"}, "notes": ["Whether the gap is direct is judged in the zone of the magnetic cell, which is twice as large as the crystal's primitive cell and folds its bands.", "Excitations within a partly filled d shell can absorb light far below this gap.", "The remaining notes are on the crystal's structure and ground state.", "r²SCAN+U can choose the wrong magnetic order, or give one to a crystal that really has none."], "values": {"band_gap_eV": 5.68, "gap_type": "direct", "least_direct_gap_eV": 5.68, "sizes_of_the_largest_moments_within_atomic_spheres_μB": {"Mn": 4.25}}, "structure": {"cell": {"a": 6.66, "b": 12.081, "c": 9.802, "beta": 109.12}, "sites": [["K", "4e", 0.1561, 0.1693, 0.1227], ["Mn", "4e", 0.3928, 0.0848, 0.5919], ["H", "4e", 0.227, 0.675, 0.7165], ["H", "4e", 0.3656, 0.6238, 0.2045], ["B", "4e", 0.2724, 0.5341, 0.3464], ["P", "4e", 0.0663, 0.5723, 0.8326], ["P", "4e", 0.5015, 0.6651, 0.566], ["O", "4e", 0.0435, 0.5287, 0.2635], ["O", "4e", 0.0701, 0.1145, 0.5829], ["O", "4e", 0.0835, 0.6687, 0.7281], ["O", "4e", 0.2908, 0.5344, 0.9181], ["O", "4e", 0.2891, 0.6245, 0.4511], ["O", "4e", 0.3326, 0.0714, 0.9224], ["O", "4e", 0.402, 0.5536, 0.2536], ["O", "4e", 0.4136, 0.2323, 0.4819], ["O", "4e", 0.4615, 0.6813, 0.7093]], "relaxed_in": "r²SCAN+U (U = 1.7 eV on Mn)", "starting_structure": "a calculated one from the Materials Project"}, "ground_state": {"method": "r²SCAN+U", "program": "dft", "energy_above_hull_meV_per_atom": 0, "band_gap_eV": 4.63, "magnetic_order": "antiferromagnetic"}, "notes_on_the_results": {"on_the_method": {"known_error": "We have no test on such salts of divalent manganese, and in our tests on ten ionic halides without moments, to which it gave 4 to 6 eV, HSE06 was 1.1 to 2.6 eV narrower than the measured band gap."}}, "run_times": {"this_property": ["HSE06 single point (128 atoms, 4 k-points, spin-polarised): 1.9 min on 32 vCPUs (Intel Xeon)."]}}